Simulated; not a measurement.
{"title": "GeH₂(g) + H* → GeH₃*, at a surface Ge atom on H-covered Ge(110)", "sort": "insertion in a surface bond", "process": "epitaxy on Ge from the vapour, or its doping, pretreatment or contamination", "equation": "GeH₂(g) + H* → GeH₃*", "surface": "H-covered Ge(110): unreconstructed. Each dangling bond bears H. The site is a surface Ge atom. In the equation, * marks a group on the surface.", "molecules": ["germylene"], "series": [{"series": "insertion in a surface bond, as the reaction changes (crystal: Ge; face: (110); cover of the other sites: H; at a surface Ge atom)", "what_changes": "the reaction", "here": "GeH₂(g) + H* → GeH₃*"}, {"series": "insertion in a surface bond, as the crystal changes (reaction: GeH₂(g) + H* → GeH₃*; face: (110); cover of the other sites: H)", "what_changes": "the crystal", "here": "Ge, at a surface Ge atom"}, {"series": "insertion in a surface bond, as the face changes (reaction: GeH₂(g) + H* → GeH₃*; crystal: Ge; cover of the other sites: H; at a surface Ge atom)", "what_changes": "the face", "here": "(110)"}], "method": {"slab": "The slab has 5 atomic layers, and was built at the bulk's r²SCAN+rVV10 lattice constants. Its lowest layer is held, as is the underside's ending of H. The top's reconstruction and cover were chosen, and weren't tested against others. For this record DFT relaxed all but the 24 held atoms of the slab's 84 (Ge₆₀H₂₄), in a periodic cell of 12.00 by 11.31 Å at 90° (1.36 nm²) that is 25 Å high.", "dft": "Plane-wave PAW DFT in our DFT code, with a cutoff of 510 eV (around which the plane waves fade out), a 2×2 mesh of k-points shifted from Γ by 0.5 and 0.5 of a step, Gaussian smearing of 0.02 eV and a dipole correction. Each gas is one molecule in a box, at the same cutoff. Structures were converged on r²SCAN+rVV10's own forces, to 0.03 eV/Å unless a doubt says otherwise, by our optimiser, in which a learned potential only chooses the next point. Each energy is then a single point with a search for lower electronic states, magnetic ones included. The values in HSE06-D3(BJ), rev-vdW-DF2, RPBE and ωB97M-V are such single points on r²SCAN+rVV10's structures, and not those methods' own minima or saddles. RPBE has no dispersion term, so can put a state that dispersion binds, as it does a large adsorbed molecule, far too high.", "search": "Paths were searched with the potential PET-MAD (PET-MAD-S 1.6, learned from r²SCAN without spin), with D3(BJ) added. From 1 choice of reacting atoms it relaxed 102 poses with the bonds half made, tried to climb from 8 of them to saddles, and drove the bonds from 10 other starts, and found 15 paths, repeats included. 3 of the lowest paths were then tried in DFT. The record gives one that runs downhill from the gas if there is one, and otherwise the lowest, preferring those without side reactions. Each saddle has a negative curvature in DFT, and was followed down on both sides. A lower path, or another reaction altogether, may exist. Any barrier between the gas and the path's start wasn't searched for in DFT.", "clusters": "A value “on a cluster” is the slab's in ωB97M-V, plus the named method's less ωB97M-V's on H12Ge5, which is cut from each structure around the reacting atoms, with H on its 7 cut bonds. A gas is its own cluster. Those runs are our DFT code's, all-electron and scalar-relativistic, with the functionals in x2c-TZVPPall with added diffuse functions, and with no counterpoise correction. CCSD(T) is on restricted Hartree–Fock orbitals, with a frozen core and frozen natural orbitals, in x2c-TZVPPall, and MP2 adds the step to x2c-QZVPPall with diffuse functions, without extrapolating. Whatever the cluster leaves out, such as most of a molecule's binding by dispersion, stays the hybrid's. As a test of the cut, the change from r²SCAN+rVV10 to ωB97M-V in the reaction energy differs by 0.04 eV between cluster and slab, or 2% of that value.", "zero_point_terms": "They are harmonic, from the vibrations of 10 atoms at and around the reacting bonds, with all the others held. Each is for r²SCAN+rVV10's own states, and needn't suit a method whose value is between others.", "warnings": "The optimiser's points go through the program's interface for dynamics, which can warn of a trajectory's energy whenever the search jumps to an unrelated structure. A real change of electronic state at a given structure shows against its single point, and is then listed as a doubt."}, "known_errors": ["This sort of step hasn't been checked against measurements. Where 17 of our saddles' energies from the gas were set against experiments, mostly for small molecules on silicon and metals, r²SCAN+rVV10 was off by 0.38 eV on average (70% of their mean size), and too low in 16. On the same structures the error was 0.30 eV (55%) in rev-vdW-DF2, 0.28 eV (51%) in RPBE.", "In 94 random steps of this kind, a second search with two to four times the tries found a path more than 0.1 eV lower, or one with no barrier, in 6, where barriers averaged 1.0 eV. Six slower ones hadn't ended, and neither search can find a mechanism that wasn't among its routes.", "On our structures, mostly of non-metals, VASP's single points repeated 133 of r²SCAN+rVV10's barriers to 0.008 eV on average (1% of their mean size), and 159 reaction energies to 0.012 eV (1%). A finer k-mesh moved such values by under 0.01 eV on average (under 1%), and by 0.17 eV at most.", "Energies are electronic ones, extrapolated to no smearing, with no zero-point, thermal or entropy terms and no spin–orbit coupling. They hold for this slab and coverage, and the slab's size wasn't varied for this case."], "reacting_bonds": {"site_and_mechanism": "the Ge atom enters the Ge–H bond", "bonds_to_form": ["Ge85–Ge8", "Ge85–H83"], "bonds_to_break": ["Ge8–H83"]}, "outcome": "One saddle was found on the path.", "values": [{"quantity": "barrier", "definition": "The energy of the saddle less that of the path's start.", "eV": {"r²SCAN+rVV10": 0.06, "CCSD(T) on a cluster": 0.1, "HSE06-D3(BJ)": 0.1, "rev-vdW-DF2": 0.08, "RPBE": 0.13, "ωB97M-V": 0.19}, "agreement": "The slab's 4 methods with dispersion span 0.13 eV.", "zero_point_term_to_add_eV": {"r²SCAN+rVV10": -0.02}}, {"quantity": "saddle's energy from the gas", "definition": "The energy of the saddle less that of the reactants apart. It's negative where the saddle lies below the gas's level.", "eV": {"r²SCAN+rVV10": -0.95, "CCSD(T) on a cluster": -0.63, "HSE06-D3(BJ)": -0.93, "rev-vdW-DF2": -0.84, "RPBE": -0.35, "ωB97M-V": -0.5}, "agreement": "The slab's 4 methods with dispersion agree on the sign, and span 0.45 eV, or 47% of r²SCAN+rVV10's value. RPBE, without dispersion, has the same sign as r²SCAN+rVV10.", "zero_point_term_to_add_eV": {"r²SCAN+rVV10": 0.06}}, {"quantity": "reverse barrier", "definition": "The energy of the saddle less that of the path's end.", "eV": {"r²SCAN+rVV10": 1.4, "CCSD(T) on a cluster": 1.57, "HSE06-D3(BJ)": 1.46, "rev-vdW-DF2": 1.21, "RPBE": 1.29, "ωB97M-V": 1.6}, "agreement": "The slab's 4 methods with dispersion span 0.39 eV, or 28% of r²SCAN+rVV10's value.", "zero_point_term_to_add_eV": {"r²SCAN+rVV10": -0.09}}, {"quantity": "adsorption energy", "definition": "The energy of the path's start less that of the reactants apart. It's negative where the gas binds, before it reacts. Only places near the reacting sites were searched.", "eV": {"r²SCAN+rVV10": -1.01, "CCSD(T) on a cluster": -0.73, "HSE06-D3(BJ)": -1.03, "rev-vdW-DF2": -0.92, "RPBE": -0.48, "ωB97M-V": -0.69}, "agreement": "The slab's 4 methods with dispersion agree on the sign, and span 0.34 eV, or 34% of r²SCAN+rVV10's value. RPBE, without dispersion, has the same sign as r²SCAN+rVV10.", "zero_point_term_to_add_eV": {"r²SCAN+rVV10": 0.08}}, {"quantity": "reaction energy", "definition": "The energy of the path's end less that of the reactants apart. It's negative where the step releases energy. The product is the minimum in which this path ends, and may not be the lowest.", "eV": {"r²SCAN+rVV10": -2.35, "CCSD(T) on a cluster": -2.2, "HSE06-D3(BJ)": -2.39, "rev-vdW-DF2": -2.06, "RPBE": -1.64, "ωB97M-V": -2.1}, "agreement": "The slab's 4 methods with dispersion agree on the sign, and span 0.33 eV, or 14% of r²SCAN+rVV10's value. RPBE, without dispersion, has the same sign as r²SCAN+rVV10.", "zero_point_term_to_add_eV": {"r²SCAN+rVV10": 0.14}}], "rate_constants": {"about": "log₁₀ of rates in s⁻¹ over one saddle at one site, by harmonic transition-state theory. Each takes its method's energies, and r²SCAN+rVV10's quantum vibrations of the atoms that the zero-point terms cover, with those under 50 cm⁻¹ raised to that. The spread is that of the methods with dispersion. It isn't the whole error, since tunnelling, other paths, anharmonic motion and the other atoms' entropy are left out. None is given where a barrier is too low for the theory, or from a molecule that the method binds by under 3kT. They haven't been checked against measurements, and aren't rates of growth or etching.", "tables": [{"of": "From the path's start over the saddle. The molecule can desorb instead, so this doesn't rank gases by how readily they react.", "rates": [{"celsius": 300, "log10_per_second": {"r²SCAN+rVV10": null, "CCSD(T) on a cluster": null, "HSE06-D3(BJ)": null, "rev-vdW-DF2": null, "RPBE": 12.1, "ωB97M-V": 11.5}}, {"celsius": 400, "log10_per_second": {"r²SCAN+rVV10": null, "CCSD(T) on a cluster": null, "HSE06-D3(BJ)": null, "rev-vdW-DF2": null, "RPBE": null, "ωB97M-V": 11.8}}, {"celsius": 500, "log10_per_second": {"r²SCAN+rVV10": null, "CCSD(T) on a cluster": null, "HSE06-D3(BJ)": null, "rev-vdW-DF2": null, "RPBE": null, "ωB97M-V": 12.0}}]}, {"of": "Backwards from the path's end over the saddle.", "rates": [{"celsius": 300, "log10_per_second": {"r²SCAN+rVV10": 1.7, "CCSD(T) on a cluster": 0.2, "HSE06-D3(BJ)": 1.1, "rev-vdW-DF2": 3.3, "RPBE": 2.6, "ωB97M-V": -0.1}, "spread_in_decades": 3.4}, {"celsius": 400, "log10_per_second": {"r²SCAN+rVV10": 3.4, "CCSD(T) on a cluster": 2.1, "HSE06-D3(BJ)": 3.0, "rev-vdW-DF2": 4.8, "RPBE": 4.2, "ωB97M-V": 1.9}, "spread_in_decades": 2.9}, {"celsius": 500, "log10_per_second": {"r²SCAN+rVV10": 4.8, "CCSD(T) on a cluster": 3.6, "HSE06-D3(BJ)": 4.3, "rev-vdW-DF2": 6.0, "RPBE": 5.4, "ωB97M-V": 3.4}, "spread_in_decades": 2.6}]}]}, "states": {"about": "All of these are r²SCAN+rVV10's, unless a key names another method. An atom's number is its place in the cell, and a bonded neighbour is any atom within about 1.3 times the sum of the covalent radii, which at a saddle can be a mere contact. Energies count from the surface before the step, with any arriving gas far away. An imaginary wavenumber is from DFT's curvature along a direction that the optimiser's model gave, so its size is a lower limit. Stiff vibrations are the harmonic ones above 1300 cm⁻¹, of the atoms around the reacting bonds alone. Bader's charges are left out where their basins were doubtful, and on a slab with covalent bonds between like atoms, where their signs can mislead. Löwdin's are on another scale, and are too positive by the electrons that their orbitals miss, as their mean shows. A slab's gap and edges are those of the whole thin slab at its k-points, surface states and underside included, so they aren't the material's own. Those points omit Γ, so they can overstate even the slab's gap, and serve only to compare states. Where a molecule has no bound empty level, its LUMO is a state of its box. The dipole is the whole cell's, and is positive where its positive end is on top.", "in_order": [{"state": "the surface before the step", "is": "a minimum", "lengths_Å": {"Ge8–H83": 1.54}, "stiff_vibrations_per_cm": [2039, 2040, 2045], "bonded_neighbours_Å": {"Ge8": "H83 1.54, Ge5 2.43, Ge4 2.43, Ge20 2.44", "H83": "Ge8 1.54"}, "loewdin_charges_e": {"Ge8": 0.09, "H83": -0.02, "mean of all atoms": 0.03}, "gap_eV": {"r²SCAN+rVV10": 2.12, "HSE06-D3(BJ)": 2.48}, "band_edges_from_the_vacuum_eV": {"r²SCAN+rVV10": {"highest_filled": -4.96, "lowest_empty": -2.84}, "HSE06-D3(BJ)": {"highest_filled": -5.13, "lowest_empty": -2.65}}, "dipole_e_Å": 0.01}, {"state": "the arriving gas", "is": "a molecule of GeH₂", "stiff_vibrations_per_cm": [1905, 1916], "bonded_neighbours_Å": {"Ge85": "H86 1.59, H87 1.59"}, "loewdin_charges_e": {"Ge85": 0.25, "mean of all atoms": 0.04}, "homo_lumo_gap_eV": {"r²SCAN+rVV10": 2.47, "HSE06-D3(BJ)": 3.18}}, {"state": "the path's start", "is": "a minimum", "energy_eV": -1.01, "lengths_Å": {"Ge85–Ge8": 2.93, "Ge85–H83": 1.69, "Ge8–H83": 1.74}, "stiff_vibrations_per_cm": [1489, 1910, 1926, 2054, 2057], "bonded_neighbours_Å": {"Ge8": "H83 1.74, Ge4 2.43, Ge5 2.43, Ge20 2.45, Ge85 2.93", "H83": "Ge85 1.69, Ge8 1.74", "Ge85": "H87 1.58, H86 1.58, H83 1.69, Ge8 2.93"}, "loewdin_charges_e": {"Ge8": 0.2, "H83": -0.03, "Ge85": 0.04, "mean of all atoms": 0.03}, "gap_eV": {"r²SCAN+rVV10": 2.03, "HSE06-D3(BJ)": 2.41}, "dipole_e_Å": -0.17}, {"state": "the saddle", "is": "a saddle", "energy_eV": -0.95, "lengths_Å": {"Ge85–Ge8": 2.73, "Ge85–H83": 1.56, "Ge8–H83": 2.21}, "angles_deg": {"H83–Ge8–Ge85": 35, "Ge8–H83–Ge85": 91}, "imaginary_wavenumber_per_cm": 345, "stiff_vibrations_per_cm": [1958, 2018, 2038, 2039, 2043], "bonded_neighbours_Å": {"Ge8": "Ge4 2.43, Ge5 2.44, Ge20 2.46, Ge85 2.73", "H83": "Ge85 1.56", "Ge85": "H87 1.55, H86 1.55, H83 1.56, Ge8 2.73"}, "loewdin_charges_e": {"Ge8": 0.17, "H83": -0.02, "Ge85": 0.07, "mean of all atoms": 0.03}, "gap_eV": {"r²SCAN+rVV10": 1.88, "HSE06-D3(BJ)": 2.25}, "dipole_e_Å": -0.05}, {"state": "the path's end", "is": "a minimum", "energy_eV": -2.35, "lengths_Å": {"Ge85–Ge8": 2.43, "Ge85–H83": 1.52, "Ge8–H83": 3.37}, "stiff_vibrations_per_cm": [2032, 2038, 2108, 2124, 2149], "bonded_neighbours_Å": {"Ge8": "Ge85 2.43, Ge4 2.44, Ge5 2.44, Ge20 2.45", "H83": "Ge85 1.52", "Ge85": "H83 1.52, H87 1.53, H86 1.53, Ge8 2.43"}, "loewdin_charges_e": {"Ge8": 0.0, "H83": -0.04, "Ge85": 0.27, "mean of all atoms": 0.03}, "gap_eV": {"r²SCAN+rVV10": 2.1, "HSE06-D3(BJ)": 2.46}, "dipole_e_Å": 0.0}]}, "structures": {"about": "Positions in Å of the reacting groups and the atoms that hold them, with the vacuum along +z. The slab is periodic in its plane, so two bonded atoms may be printed a cell apart. The minima and saddles are r²SCAN+rVV10's.", "the path's start": "Ge4 1.98 4.27 15.22; Ge5 6.02 4.24 15.19; Ge8 4.01 5.60 15.17; Ge20 4.00 7.08 13.21; H83 4.32 6.92 16.25; Ge85 3.83 6.73 17.86; H86 4.26 5.21 17.91; H87 2.33 6.43 17.49", "the saddle": "Ge4 1.99 4.22 15.18; Ge5 6.01 4.23 15.18; Ge8 3.99 5.60 15.24; Ge20 4.00 7.07 13.27; H83 4.91 7.13 16.53; Ge85 3.93 6.78 17.70; H86 4.13 5.25 17.85; H87 2.54 6.91 17.03", "the path's end": "Ge4 2.00 4.24 15.17; Ge5 5.99 4.26 15.19; Ge8 3.99 5.65 15.23; Ge20 4.00 7.08 13.25; H83 4.33 8.12 17.50; Ge85 3.84 6.68 17.43; H86 4.67 5.83 18.39; H87 2.38 6.64 17.88"}, "run_times": ["relaxations with the learned potential PET-MAD and D3(BJ) (84 atoms): 24 s on 8 vCPUs (AMD EPYC).", "search for the step's paths with the learned potential PET-MAD and D3(BJ) (87 atoms): 775 s on 16 vCPUs (AMD EPYC).", "r²SCAN+rVV10 relaxation in our DFT code, with the learned potential PET-MAD choosing the steps, 3 runs (84 to 87 atoms): 61 to 191 s each on 16 vCPUs (AMD EPYC).", "r²SCAN+rVV10 single point in our DFT code, with a search for lower electronic states, 6 runs (84 to 87 atoms): 87 to 268 s each on 16 vCPUs (AMD EPYC).", "r²SCAN+rVV10 relaxation of a molecule in our DFT code, with the learned potential PET-MAD choosing the steps (3 atoms): 18 s on 8 vCPUs (AMD EPYC).", "r²SCAN+rVV10 single point of a molecule in our DFT code, with a search for lower electronic states (3 atoms): 21 s on 8 vCPUs (AMD EPYC).", "r²SCAN+rVV10 search for saddles and their ends in our DFT code, with the learned potential PET-MAD choosing the steps (87 atoms): 892 s on 16 vCPUs (AMD EPYC).", "rev-vdW-DF2 single point of a molecule in our DFT code, with a search for lower electronic states (3 atoms): 18 s on 8 vCPUs (AMD EPYC).", "RPBE single point of a molecule in our DFT code, with a search for lower electronic states (3 atoms): 14 s on 8 vCPUs (AMD EPYC).", "HSE06-D3(BJ) single point of a molecule in our DFT code, with a search for lower electronic states (3 atoms): 18 s on 8 vCPUs (AMD EPYC).", "ωB97M-V single point of a molecule in our DFT code, with a search for lower electronic states (3 atoms): 42 s on 8 vCPUs (AMD EPYC).", "rev-vdW-DF2 single point in our DFT code, with a search for lower electronic states (84 atoms): 104 s on 16 vCPUs (AMD EPYC).", "RPBE single point in our DFT code, with a search for lower electronic states (84 atoms): 209 s on 16 vCPUs (Intel Xeon).", "HSE06-D3(BJ) single point in our DFT code, with a search for lower electronic states (84 atoms): 21 s on one H200.", "ωB97M-V single point in our DFT code, with a search for lower electronic states (84 atoms): 47 s on one H200.", "rev-vdW-DF2 single points on 3 structures in our DFT code, with a search for lower electronic states (87 atoms): 313 s on 16 vCPUs (Intel Xeon).", "RPBE single points on 3 structures in our DFT code, with a search for lower electronic states (87 atoms): 301 s on 16 vCPUs (Intel Xeon).", "HSE06-D3(BJ) single points on 3 structures in our DFT code, with a search for lower electronic states (87 atoms): 80 s on one H100.", "ωB97M-V single points on 3 structures in our DFT code, with a search for lower electronic states (87 atoms): 177 s on one H100.", "r²SCAN+rVV10 force constants by finite differences in our DFT code, 4 runs (84 to 87 atoms): 597 to 1,707 s each on 16 vCPUs (AMD EPYC, Intel Xeon, Intel Xeon 6975P-C).", "r²SCAN+rVV10 force constants by finite differences in our DFT code (3 atoms): 59 s on 8 vCPUs (Intel Xeon).", "single points of a molecule or a capped cluster in HSE06-D3(BJ), ωB97M-V, r²SCAN+rVV10, in a triple-zeta basis, in our DFT code, 5 runs (3 to 17 atoms): 6 to 38 s each on 8 vCPUs (AMD EPYC, Intel Xeon).", "CCSD(T) of a molecule or a capped cluster in a triple-zeta basis, with MP2 in a quadruple-zeta one, in our DFT code, 4 runs (14 to 17 atoms): 54 to 112 s each on 16 vCPUs (AMD EPYC, Intel Xeon 6975P-C).", "CCSD(T) of a molecule or a capped cluster in a triple-zeta basis, with MP2 in a quadruple-zeta one, in our DFT code (3 atoms): 8 s on 8 vCPUs (Intel Xeon)."]}